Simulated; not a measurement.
{"formula": "Co3(C2O4)(SeO3)2", "space_group": "C2/m", "property": "lattice thermal conductivity", "of": {"temperature_K": 300}, "method": {"name": "the phonons' Boltzmann equation with three-phonon, four-phonon and isotope scattering but none by spins, and wave-like tunnelling between branches, on forces from r²SCAN+U", "program": "The DFT code, phono3py 4.13 and FourPhonon 1.3, with our own scripts for the force constants", "known_error": "In our test of r²SCAN near 300 K on 44 crystals that are bonded in three dimensions, it lay typically 13% above single crystals' measured values and 50% above polycrystals', and one in ten was off by a factor of 2. None of those was a metal or a magnet, or held hydrogen."}, "notes": ["Those differ slightly, which adds to the error of any difference between the runs, and can by itself fail a check.", "The crystal is taken as perfectly ordered, and any mixing of its elements on one kind of site, as in a solid solution, would usually lower the conductivity, and greatly if their masses differ widely.", "The conductivity is a mean over directions, for the perfect lattice as it is at 0 K, whether or not that survives to this temperature.", "The force constants were fitted to the forces in 44 randomly displaced supercells, with Born charges found by perturbation theory with PBEsol+U, on the crystal as relaxed in that, with a U of 3.32 eV on Co.", "The strongest bonds set the cubic forces' share, which says little of a loosely held atom.", "The carriers' medians are weighted by the heat that each mode carries, and that of the free path needn't be the product of the other two. These medians follow whichever modes still carry the heat, so more scattering can raise them.", "The carriers' speed along a direction is only its part that way, and the figures that name no direction are of the mean.", "Branches are counted from the lowest at each wavevector.", "The phonons' mesh has 490 wavevectors, and a listed mode's share of the heat is that of all its equivalent wavevectors together. The modes nearest Γ also stand for the longer waves that the mesh misses, so their shares, and those of the lowest frequencies, depend on the mesh.", "Tunnelling between branches is in the conductivity, and is left out of the shares of the heat and of the medians.", "An element's sites are numbered in the order in which the structure lists them.", "The heat capacity and the diffusivity too are the vibrations' alone.", "Wavevectors q are in the reciprocal axes of the conventional cell.", "The remaining notes are on the crystal's structure and ground state.", "In our tests on oxides, the gap in r²SCAN with a U missed measured ones by 0.5 eV on average, and was about as often too wide as too narrow.", "r²SCAN+U can choose the wrong magnetic order, or give one to a crystal that really has none."], "values": {"conductivity_W_per_m_K": 3.9, "conductivity_by_axis_W_per_m_K": {"a": 4.9, "b": 4.0, "c": 2.4}, "principal_conductivities_W_per_m_K": [2.3, 4.0, 5.5], "isotopically_pure_conductivity_W_per_m_K": 4.0, "conductivity_in_100_nm_grains_W_per_m_K": 3.0, "conductivity_by_axis_within_one_100_nm_grain_W_per_m_K": {"a": 3.6, "b": 3.0, "c": 1.8}, "frequency_below_which_heat_is_carried_in_100_nm_grains_cm-1": {"50%": 66, "90%": 181}, "percent_of_heat_by_the_lowest_three_branches_in_100_nm_grains": 70, "lattice_thermal_diffusivity_mm2_per_s": 1.7, "isochoric_heat_capacity_MJ_per_m3_K": 2.36, "heat_carriers": {"median_free_path_nm": 24, "median_speed_km_per_s": 2.8, "median_lifetime_ps": 7.6, "percent_of_heat_capacity_that_carries_half_the_heat": 1.1}, "heat_carriers_along_the_best_direction": {"median_speed_km_per_s": 2.2, "median_lifetime_ps": 7.4, "percent_of_heat_capacity_that_carries_half_the_heat": 0.67}, "heat_carriers_along_the_worst_direction": {"median_speed_km_per_s": 1.4, "median_lifetime_ps": 6.5, "percent_of_heat_capacity_that_carries_half_the_heat": 0.6}, "frequency_below_which_heat_is_carried_cm-1": {"50%": 56, "90%": 161}, "percent_of_heat_by_frequency_cm-1": {"0 to 25": 11, "25 to 50": 29, "50 to 75": 27, "75 to 100": 13, "100 to 125": 5, "125 to 150": 3, "150 to 175": 3, "175 to 200": 2, "200 to 225": 3, "over 225": 4}, "percent_of_heat_by_branch": {"1": 29, "2": 27, "3": 22, "4": 3, "5": 2, "6": 1, "7 to 51": 16}, "modes_that_carry_the_most_heat": [{"branch": 2, "at": "q = (0, 1/7, 0)", "equivalent_wavevectors": 2, "frequency_cm-1": 17, "speed_km_per_s": 2.4, "lifetime_ps": 110, "percent_of_heat": 2.7}, {"branch": 3, "at": "q = (0, 0, 1/7)", "equivalent_wavevectors": 2, "frequency_cm-1": 39, "speed_km_per_s": 6.1, "lifetime_ps": 16, "percent_of_heat": 2.2}, {"branch": 3, "at": "q = (1/5, 0, 0)", "equivalent_wavevectors": 2, "frequency_cm-1": 51, "speed_km_per_s": 6.1, "lifetime_ps": 14, "percent_of_heat": 2.1}, {"branch": 1, "at": "q = (1/5, 0, −1/7)", "equivalent_wavevectors": 2, "frequency_cm-1": 17, "speed_km_per_s": 2.2, "lifetime_ps": 100, "percent_of_heat": 2.1}, {"branch": 3, "at": "q = (0, 1/7, 1/7)", "equivalent_wavevectors": 4, "frequency_cm-1": 49, "speed_km_per_s": 4.9, "lifetime_ps": 13, "percent_of_heat": 2.1}, {"branch": 1, "at": "q = (1/5, 1/7, 0)", "equivalent_wavevectors": 4, "frequency_cm-1": 31, "speed_km_per_s": 3.3, "lifetime_ps": 25, "percent_of_heat": 1.9}, {"branch": 3, "at": "q = (1/5, 1/7, 0)", "equivalent_wavevectors": 4, "frequency_cm-1": 59, "speed_km_per_s": 4.9, "lifetime_ps": 11, "percent_of_heat": 1.9}, {"branch": 1, "at": "q = (1/5, 0, 0)", "equivalent_wavevectors": 2, "frequency_cm-1": 18, "speed_km_per_s": 2.2, "lifetime_ps": 88, "percent_of_heat": 1.7}], "heat_capacity_weighted_anharmonic_linewidth_percent_of_frequency": 2.9, "cubic_forces_at_classical_thermal_displacements_percent_of_harmonic": 14, "four_phonon_percent_of_heat_carrying_phonons_scattering": 14, "tunnelling_percent_of_conductivity": 9}, "structure": {"cell": {"a": 9.212, "b": 6.532, "c": 7.818, "beta": 117.24}, "sites": [["Co", "2a", 0, 0, 0], ["Co", "4i", 0.3085, 0, 0.8186], ["C", "4i", 0.043, 0, 0.4345], ["Se", "4i", 0.3414, 0, 0.2575], ["O", "4i", 0.0508, 0, 0.7444], ["O", "4i", 0.1953, 0, 0.5161], ["O", "4i", 0.4418, 0, 0.1219], ["O", "8j", 0.197, 0.1882, 0.1527]], "relaxed_in": "r²SCAN+U (U = 2.3 eV on Co)", "starting_structure": "a calculated one from the Materials Project"}, "ground_state": {"method": "r²SCAN+U", "program": "dft", "energy_above_hull_meV_per_atom": 102, "magnetic_order": "antiferromagnetic"}, "notes_on_the_results": {"notes": ["The direction of the lowest principal value lies 2° from c.", "The forces are those of the antiferromagnetic state that was calculated, at 0 K. Its spins or orbitals then have less symmetry than the crystal, so the fit averages the force constants over their domains, and misses the harmonic forces by 1.3%. Heat that the spins carry is left out, and so is their scattering of phonons. That scattering would lower the lattice's part, above all where the spins are disordered. In our test at 300 K, MnF₂, MnO and MnTe, and NiO and Fe₂O₃ with a U, came out at 0.7 to 1.4 times their measured conductivities, but Cr₂O₃ at 3.4 times.", "The conductivity would be 18% higher without four-phonon scattering, and unchanged in the relaxation-time approximation.", "Our own correction for the longest sound waves, which phono3py's mesh samples poorly, gives 12% of the conductivity.", "The grains' walls are taken to scatter every phonon. The conductivity in grains includes 0.34 W/(m K) of tunnelling, which was calculated again with the walls' scattering added to the modes' widths. The values by axis within one grain include tunnelling.", "Tunnelling isn't calculated again for the mean values without four-phonon scattering and with one isotope of each element, but is held at 0.34 W/(m K).", "By the fitted force constants, the lowest optical mode at Γ is 88 cm⁻¹, moving the atoms mostly along b, with 43% of its kinetic energy on O (14% on O1 and 13% on O4), 31% on Se and 20% on Co (20% on Co1); and the lowest mode of the waves that double the cell, at q = (0, 0, 1/2), is 27 cm⁻¹, moving the atoms mostly along b, with 40% of its kinetic energy on Se, 34% on Co (24% on Co2) and 26% on O (13% on O4). Under 40 cm⁻¹ the fit can be off by tens of cm⁻¹, and can hide a weak instability. A mode can be low because its atoms are heavy, so these shares needn't show which atom is held most loosely.", "A separate calculation of its harmonic spectrum, by frozen waves, found no imaginary mode at its own wavevectors."]}, "run_times": {"this_property": ["Drawing of randomly displaced supercells: 3 s on 4 vCPUs (Intel Xeon).", "r²SCAN+U single point, 23 runs (spin-polarised): from 4.1 min (170 atoms, 1 k-point) to 21 min (170 atoms, 6 k-points) on 16 vCPUs (AMD EPYC), summing to 3.5 h.", "r²SCAN+U single point, with its SCF unconverged, 24 runs (spin-polarised): from 10 min (102 atoms, 4 k-points) to 99 min (170 atoms, 6 k-points) on 16 vCPUs (AMD EPYC), summing to 13 h.", "r²SCAN+U single point, 24 runs (spin-polarised): from 19 min (102 atoms, 4 k-points) to 3.2 h (170 atoms, 6 k-points) on 32 vCPUs, summing to 28 h.", "r²SCAN+U single point (170 atoms, 1 k-point, spin-polarised): 34 min on 16 vCPUs (AMD EPYC).", "PBEsol+U single point, 3 runs (34 atoms, spin-polarised): from 15 s (24 k-points) to 26 s (105 k-points) on 16 vCPUs (AMD EPYC), summing to 57 s.", "PBEsol+U search for the lowest filling of the orbitals (34 atoms, 6 k-points, spin-polarised, light settings): 2.5 min on 4 vCPUs (AMD EPYC).", "PBEsol+U relaxation (34 atoms, 24 k-points, spin-polarised, 6 steps): 30 s on 16 vCPUs (AMD EPYC).", "PBEsol+U single point with band energies, 2 runs (34 atoms, 105 k-points, spin-polarised): 52 s (bands at 46 k-points) and 68 s (bands at 114 k-points) on 16 vCPUs (AMD EPYC).", "PBEsol+U DFPT permittivity and Born charges with their ground state (34 atoms, 45 k-points, 96-point k-mesh for the field's response in a reduced basis, spin-polarised): 7.8 min on 32 vCPUs (AMD EPYC).", "phono3py and FourPhonon, phonon Boltzmann transport with three-phonon scattering and randomly sampled four-phonon processes, after a fit of force constants to given forces (17 atoms, 490 three-phonon q-points): 10 min on 16 vCPUs (AMD EPYC).", "Together these used 1160 vCPU-hours."]}}